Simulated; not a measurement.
{"formula": "Ba3Sr3Sb4As2", "space_group": "P-62m", "property": "Pockels effect", "method": {"name": "r²SCAN perturbation theory for χ⁽²⁾, the Raman tensors and the Born charges, and r²SCAN+rVV10 finite displacements for the vibrations at Γ, in a clamped cell at 0 K and at low optical frequency", "program": "The DFT code, with our own scripts for combining those by Veithen, Gonze and Ghosez's formula", "known_error": "The error of these figures isn't known, since our tests against measurement counted no such run."}, "notes": ["If spin–orbit coupling, which this response leaves out, makes the real gap narrower than r²SCAN's is without it, the electrons' response is probably larger, and if it closes or inverts the gap these values don't hold.", "The remaining notes are on the crystal's structure and ground state.", "With spin–orbit coupling a gap in r²SCAN+rVV10 is usually too narrow, so it needn't be nearer the real one than the gap without."], "caution": "Some of these results are doubtful; see the notes after them.", "structure": {"cell": {"a": 8.854, "c": 6.619}, "sites": [["Ba", "3f", 0.298, 0, 0], ["Sr", "3g", 0.6628, 0, 0.5], ["Sb", "4h", "1/3", "2/3", 0.2247], ["As", "2e", 0, 0, 0.3119]], "relaxed_in": "r²SCAN+rVV10", "starting_structure": "a calculated one from the Open Quantum Materials Database"}, "values": {"largest_r_pm_per_V": null, "largest_n3r_pm_per_V": null, "largest_n3r_over_the_permittivity_along_the_field_pm_per_V": null}, "ground_state": {"method": "r²SCAN+rVV10", "program": "dft", "energy_above_hull_meV_per_atom": 30, "magnetic_order": "none"}, "notes_on_the_results": {"notes": ["This run failed a check, so its figures are only in these notes, as calculated, and aren't given as values. In r²SCAN+rVV10 the gap is only 0.22 eV, under our limit of 0.3 eV, below which a response of third order may be far off.", "The electrons' response keeps r²SCAN's own gap, which is about 0.3 eV on its k-mesh, though a mesh can miss the band edges. The cell is clamped, as above its acoustic resonances, so the part that a piezoelectric strain adds is left out.", "r in pm/V, with its electrons' and its ions' parts in brackets, and x along a and z along c: r₁₁ = +3.05 (+2.28, +0.77), and symmetry gives the rest.", "The largest coefficient for any polarisation of the light and direction of the field is 3.05 pm/V, for light polarised along a and a field along a. The clamped permittivity along that field is 9.94.", "Of that coefficient, taken as positive, the electrons give +2.28 pm/V and the ions +0.77. The ions' largest parts come from the vibrations at 135 cm⁻¹ (+0.45 pm/V, with its kinetic energy 51% on As and 38% on Sr) and 122 cm⁻¹ (+0.21 pm/V, with 45% on Sb, 38% on Sr and 17% on Ba).", "The electrons' refractive index n at low frequency is 2.561 for light polarised across c and 4.002 along it. A field E changes the refractive index n by −n³rE/2.", "The product n³r reaches 51.3 pm/V, for about the same light and field as r.", "The ratio of n³r to the clamped permittivity along the field reaches 5.16 pm/V, for about the same light and field as r.", "The remaining notes are on the crystal's structure and ground state.", "In r²SCAN+rVV10, a gap as narrow as this crystal's is often half the real one, or less."]}, "run_times": {"this_property": ["r²SCAN DFPT Raman tensors and χ⁽²⁾ with their ground state (12 atoms, 36 k-points, 360-point k-mesh for the density and further k-points of its own for the field's response): 19 min on 16 vCPUs (AMD EPYC).", "r²SCAN+rVV10 finite-difference Γ-point phonons with their ground state (12 atoms, 80 k-points): 78 s on 16 vCPUs (Intel Xeon).", "r²SCAN DFPT permittivity and Born charges with their ground state (12 atoms, 80 k-points, 112-point k-mesh for the density and further k-points of its own for the field's response): 1.9 min on 16 vCPUs (AMD EPYC).", "Together these used 6.0 vCPU-hours."]}}